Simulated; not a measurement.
{"formula": "TlEuCl3", "space_group": "Cmcm", "property": "a calculation that gave no result", "of": {"calculation": "magnetocrystalline anisotropy", "settings": {"functional": "r2SCAN", "self-consistent": true}}, "method": {"name": "magnetocrystalline anisotropy, for the crystal as relaxed in r²SCAN+rVV10", "program": "dft"}, "notes": ["The remaining notes are on the crystal's structure and ground state.", "r²SCAN can make the volume of a compound of divalent Eu 5% too small.", "r²SCAN puts europium's filled 4f states too high, so the real gap may be much wider than r²SCAN's.", "The ground state's two gaps alone don't show whether spin–orbit coupling has inverted the bands.", "With spin–orbit coupling a gap in r²SCAN+rVV10 is usually too narrow, unless the bands are inverted, so it needn't be nearer the real one than the gap without.", "r²SCAN+rVV10 can choose the wrong magnetic order, or give one to a crystal that really has none."], "caution": "The crystal's structure or ground state is in some doubt; see the notes after the results.", "structure": {"cell": {"a": 4.225, "b": 13.256, "c": 10.577}, "sites": [["Tl", "4c", 0, 0.2515, 0.25], ["Eu", "4a", 0, 0, 0], ["Cl", "4c", 0, 0.9262, 0.25], ["Cl", "8f", 0, 0.3608, 0.5516]], "relaxed_in": "r²SCAN+rVV10", "starting_structure": "a calculated one from the Open Quantum Materials Database"}, "ground_state": {"method": "r²SCAN+rVV10", "program": "dft", "energy_above_hull_meV_per_atom": 44, "magnetic_order": "ferromagnetic", "kind_of_order_is_decided_in_this_method": false}, "notes_on_the_results": {"notes": ["The anisotropy is not settled, since the spins' response to spin–orbit coupling comes out unstable. An unstable response may be the method's fault, or the calculated collinear order may be no minimum.", "The remaining notes are on the crystal's structure and ground state.", "The magnetic order is undecided, since the lowest states are too close to rank with confidence.", "The gap depends on the order: in r²SCAN+rVV10 and on the same k-points, another state, with opposed spins and no net moment, has a gap that is 0.09 eV wider."]}, "run_times": {"this_calculation": ["r²SCAN single point with force-theorem magnetic anisotropy, stopped by an error, 3 runs (10 atoms, 81 k-points, spin-polarised): 36 s to 2.7 min each on 16 vCPUs (Intel Xeon), summing to 4.2 min."]}}